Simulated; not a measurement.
{"formula": "Ag2CuBrCl2", "space_group": "Cmc2_1", "property": "spin–orbit splittings at the band edges", "method": {"name": "r²SCAN with spin–orbit coupling", "program": "dft", "known_error": "In our tests on 11 semiconductors with no atom heavier than tellurium, r²SCAN's split-off energies were typically 5% under the measured ones (in Carrier and Wei, arXiv:cond-mat/0403409), while its gaps are usually too narrow, and its spin splittings have had only one test against measurement (Sakano et al., arXiv:1205.3005)."}, "notes": ["The bands, and so the gap, were made self-consistent with spin–orbit coupling, with no atom moved.", "Coordinates of k are in the reciprocal axes of the conventional cell.", "The remaining notes are on the crystal's structure and ground state.", "r²SCAN binds monovalent Cu in halides too weakly against divalent Cu and the metal, by 0.3 to 0.5 eV for each Cu atom in our tests against measurement. So it makes the real CuCl, CuBr and CuI unstable, and halides with less Cu too stable.", "r²SCAN+rVV10 puts Cu's and Ag's filled d levels too high, so such a compound's gap is typically 1 to 2 eV too narrow, and can close."], "caution": "Some of these results are doubtful; see the notes after them.", "structure": {"cell": {"a": 11.068, "b": 7.174, "c": 6.825}, "sites": [["Ag", "8b", 0.1308, 0.225, 0], ["Cu", "4a", 0, 0.2914, 0.3403], ["Br", "4a", 0, 0.3966, 0.7156], ["Cl", "8b", 0.1716, 0.1156, 0.3557]], "relaxed_in": "r²SCAN+rVV10", "starting_structure": "a calculated one from the Alexandria database"}, "values": {"r²SCAN_gap_without_the_coupling_eV": 1.28, "r²SCAN_gap_with_the_coupling_eV": 1.26, "valence_top_at": "near k = (0.04, 0.01, 0)", "conduction_bottom_at": "Γ", "valence_spin_splitting_meV": 8, "valence_spin_splitting_coefficient_α_eV_Å": 0.17, "conduction_spin_splitting_meV": 0, "conduction_spin_splitting_coefficient_α_eV_Å": 0.14}, "ground_state": {"method": "r²SCAN+rVV10", "program": "dft", "energy_above_hull_meV_per_atom": 40, "magnetic_order": "none"}, "notes_on_the_results": {"notes": ["r²SCAN's gap with the coupling, 1.26 eV, is well under HSE06's with spin–orbit coupling, 2.29, which can make the spin splittings many times too large.", "Without the coupling, neither edge is a threefold level that lies clear of the other bands, so no split-off energy is given.", "Spins at the valence edge: the band's two branches lie 8.0 meV apart. The edge lies 0.027 Å⁻¹ from Γ, where time reversal makes them meet, and 1.6 meV higher than the band there. Near Γ they part by 2αk, with a linear coefficient α of 0.17 eV Å along [1 0 0], 0.07 along [0 1 0], and next to nothing at right angles to both. The spins turn the opposite way to k as k goes round the point, in Dresselhaus's pattern. Their component along any one axis makes up at most 85% of their squared length, with each direction of k weighted by its splitting squared. Rashba's pattern makes up 14% of the spins' squared length, with the same weights.", "Spins at the conduction edge: the band's two branches lie within 1 meV of each other. Near Γ they part by 2αk, with a linear coefficient α of 0.14 eV Å along [1 0 0], 0.07 along [0 1 0], and next to nothing at right angles to both. The spins circle round the point at right angles to k, in Rashba's pattern. Their component along any one axis makes up at most 81% of their squared length, with each direction of k weighted by its splitting squared. Rashba's pattern makes up 89% of the spins' squared length, with the same weights.", "The remaining notes are on the crystal's structure and ground state.", "The crystal's relaxation moved far from the starting structure."]}, "run_times": {"this_property": ["r²SCAN single point, 2 runs (12 atoms): 17 s (160 k-points) and 20 s (36 k-points) on 4 vCPUs.", "r²SCAN single point with band energies, 2 runs (12 atoms, 36 k-points): 8 s (bands at 4 k-points) and 35 s (bands at 62 k-points) on 4 vCPUs (AMD EPYC).", "r²SCAN+SOC single point with band energies (12 atoms, 36 k-points, with a search for the band edges over many further k-points): 67 s on 16 vCPUs (Intel Xeon).", "Together these used 23 vCPU-minutes."]}}